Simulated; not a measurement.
{"title": "Selective deposition: binding and first reactions of BuSH [butanethiol] on bare cubic TaN(100), distorted", "notation": "A star marks what is bound to the surface.", "series": [{"series": "Selective deposition: BuSH [butanethiol] on each surface", "what_changes": "the surface"}, {"series": "Selective deposition: each inhibitor on bare cubic TaN(100), distorted", "what_changes": "the inhibitor"}], "method": {"slab": "The slab was cut from the bulk crystal, with 3 atomic layers. The lowest is held at the bulk's places. The best arrangements from annealing with the learned potential PET-MAD-S were at most 0.01 eV lower in DFT. For this record DFT relaxed all but the 32 held atoms of the slab's 96 (Ta₄₈N₄₈), in a periodic cell of 12.41 by 12.41 Å at 90° (1.54 nm²) that is 25 Å high.", "dft": "Plane-wave PAW DFT, with a cutoff of 510 eV (around which the plane waves fade out), a 3×3 mesh of k-points centred on Γ, Gaussian smearing of 0.2 eV and a dipole correction. Each gas is one molecule in a box, at the same cutoff. Structures were converged on r²SCAN+rVV10's own forces, to 0.03 eV/Å unless a doubt says otherwise, by our optimiser, in which a learned potential only chooses the next point. Each energy is then a single point with a search for lower electronic states, magnetic ones included. The values in optB88-vdW, rev-vdW-DF2 and RPBE are such single points on r²SCAN+rVV10's structures, and not those methods' own minima or saddles. RPBE has no dispersion term, so can put a state that dispersion binds, as it does a large adsorbed molecule, far too high.", "search_for_poses": "Poses of the whole molecule were proposed by the learned potential PET-MAD-S 1.6.0 and another learned potential, from 240 starts and by brief heating. DFT relaxed 7 of the lowest. The bound state is the lowest that stayed whole, of those and of the reactions' own starts, and a lower one may exist.", "search_for_reactions": "The sorts of reaction were chosen by rule, from the molecule's groups and the face's sites. Each was searched with the potential PET-MAD (PET-MAD-S 1.6, learned from r²SCAN without spin), with D3(BJ) added, from many docked starts at a few sites of each kind and from the lowest poses, by climbing from half-made bonds and by driving them. It would flatten this face, so its forces on the face's atoms were shifted to vanish at DFT's structure. DFT followed the likeliest paths of the likeliest sorts, going by their tops and by how firmly their products are held. A product is its own path's, and a lower one may lie at another site. A saddle has a negative curvature in DFT, and was followed down on both sides. No barrier was searched for between the gas, the bound state and a path's own start. A lower path, or another reaction altogether, may exist.", "warnings": "The optimiser's points go through the program's interface for dynamics, which can warn of a trajectory's energy whenever the search jumps to an unrelated structure. A real change of electronic state at a given structure shows against its single point, and is then listed as a doubt.", "states": "All of these are r²SCAN+rVV10's, unless a key names another method. An atom's number is its place in the cell, and a bonded neighbour is any atom within about 1.3 times the sum of the covalent radii, which at a saddle can be a mere contact. Energies count from the surface before the step, with any arriving gas far away. An imaginary wavenumber is from DFT's curvature along a direction that the optimiser's model gave, so its size is a lower limit. Atoms' moments are Hirshfeld's. Where a molecule has no bound empty level, its LUMO is a state of its box. A d band's centre is taken from 10 eV below the Fermi level to 5 eV above. The dipole is the whole cell's, and is positive where its positive end is on top. Lists of vibrations hold the other atoms still, and so can give a smaller imaginary one. Positions are those of the molecule and the atoms that hold it, with the vacuum along +z."}, "known_errors": ["This method's transition states missed our check against measurements: r²SCAN+rVV10 put 18 of 19, mostly of small molecules on silicon and metals, lower against the gas than experiments do, and was off by 0.38 eV on average (76% of their mean size, or 3.7 decades in a rate at 250 °C), and rev-vdW-DF2 by 0.30 eV (59%). A second check judged r²SCAN+rVV10's mean errors by pass marks that we fixed beforehand. Its measurements are mostly of small molecules, and its desorptions mostly of weakly bound ones, near 200 K. The 55 free-energy barriers to desorption from metals were 22% off, mostly too high, which passes, but is no better than guessing one value for all (rev-vdW-DF2 was 30% off, mostly too low, and misses). Without Au and Ag r²SCAN+rVV10's error is 32%, which would miss. The 31 on bare oxides and graphite were 18% off, which passes (rev-vdW-DF2 was 29% off, and misses). The 20 prefactors of desorption were 1.5 decades off, mostly too high, which only just passes, but is no better than guessing one value for all. The 16 free-energy barriers to a first reaction on metals were 26% off, mostly too low, which misses (rev-vdW-DF2 was 26% off, mostly too low, and misses). The 14 free-energy barriers to a layer's decomposition on metals were 51% off, mostly too high, which misses, and is no better than guessing one value for all (rev-vdW-DF2 was 50% off, and misses). The worst was four times too high, in a perfect layer that left its fragments no free site, and 3 more layers gave no value. The 10 chances that a precursor reacts at a collision were 4.2 decades off, too high in 8, which misses, and is no better than guessing one value for all (rev-vdW-DF2 was 4.0 decades off, too high in 8, and misses). About half of those references are our estimates from the dose that saturates a face, whereas the calculation is for its best site. The 12 chances that H₂ or CH₄ reacts at a collision with a metal were 1.6 decades off, too high in 12, which passes (rev-vdW-DF2 was 1.0 decades off, too high in 10, and passes). The 43 full layers' densities were 27% off, which misses. On metals the outcome was right for 42 of 43 molecules that react on heating, and 18 of 27 that leave whole, which misses. Another 5 of its slowest cases hadn't ended. No rate was checked for a precursor of Mo, Ru or Hf, on a native oxide, or for any precursor on a layer.", "In r²SCAN+rVV10, 39 bound states moved by 0.02 eV on average (1% of the binding), and by 0.2 eV at most. The tops of 34 fastest reactions moved by 0.11 eV (11% of the barrier): four were lower by 0.1 to 0.5 eV, and three were higher, the worst by 0.8 and 1.2 eV. Once a slower reaction's top fell by 0.5 eV, which made it the fastest. Both searches share their potentials and their rules for sites, so they can miss the same path.", "Outside the rates, energies are electronic ones, extrapolated to no smearing, with no zero-point, thermal or entropy terms and no spin–orbit coupling. They hold for this slab and coverage, and the slab's size wasn't varied for this case.", "The face is one ideal slab, without steps, defects or impurities other than any that its description names, and it carries one such molecule in each cell.", "These are calculated steps on ideal slabs, and no forecast of whether or where a film grows, even where the methods agree. A rule that we built on such steps called 22 of 50 published cases of selective deposition rightly (44%), where always saying “no selectivity” gets 25.", "The TaN(100) slab isn't in its lowest form. The values here count from the slab as it was prepared, unless they say otherwise. We didn't test whether a state has taken a lower form.", "Our TaN(100) has only three planes, which may be too few. "], "doubts": ["Real cubic TaN has vacancies. This perfect, thin slab distorts, which lifts one top N in four and lowers the energy by about 0.17 eV for each top Ta. That pattern is this cell's, not a measured one, and an adsorbate can change it.", "Some of these results are doubtful; see the notes after them."], "binding": {"value": {"quantity": "adsorption energy, which is negative where it binds. With its sign turned it's the barrier to desorption, if none lies in the way of adsorption", "eV": {"r²SCAN+rVV10": -1.38, "optB88-vdW": -1.32, "rev-vdW-DF2": -1.22, "RPBE": 0.0}, "agreement": "The slab's 3 methods with dispersion agree on the sign, and span 0.16 eV, or 12% of r²SCAN+rVV10's value."}, "relaxed_poses_above_the_lowest_in_r²SCAN+rVV10_eV": "0.00, 0.02, 0.03, 0.05, 0.07, 0.08, 0.11. These are the relaxations' own energies, before any search for a lower magnetic state.", "held_by": "1 bond between its S and the face's Ta", "shortest_distances_Å": {"its S to the face's Ta": 2.63}, "states": {"the surface alone": {"bonded_neighbours_Å": {"Ta65": "N49 2.13, N81 2.15, N84 2.21, N93 2.26, N96 2.31", "Ta66": "N50 2.13, N81 2.15, N82 2.21, N93 2.26, N94 2.31"}, "bader_charges_e": {"Ta65": 1.81, "Ta66": 1.81}, "moments_muB": {"cell": 0.01, "Ta65": -0.01, "Ta66": 0.03}, "work_function_eV": 3.34, "d_band_centres_from_the_fermi_level_eV": {"Ta65": -0.02, "Ta66": -0.01}, "dipole_e_Å": 0.37}, "the free molecule": {"bonded_neighbours_Å": {"S101": "H111 1.34, C100 1.82", "H108": "C99 1.10"}, "bader_charges_e": {"S101": 0.0, "H108": -0.02}, "homo_lumo_gap_eV": {"r²SCAN+rVV10": 5.37}}, "the bound molecule": {"bonded_neighbours_Å": {"Ta65": "N81 2.19, N49 2.22, N84 2.23, N96 2.27, N93 2.28, S101 2.63", "Ta66": "N50 2.12, N81 2.14, N82 2.20, N94 2.28, N93 2.29", "S101": "H111 1.35, C100 1.83, Ta65 2.63", "H108": "C99 1.10"}, "bader_charges_e": {"Ta65": 1.88, "Ta66": 1.84, "S101": -0.06, "H108": -0.05, "sum over the atoms from the gas": -0.03}, "moments_muB": {"cell": -0.09, "Ta65": 0.01, "Ta66": -0.04, "S101": 0.0, "H108": 0.0}, "work_function_eV": 2.8, "dipole_e_Å": 0.82}}, "vibrations": {"method": "r²SCAN+rVV10, harmonic, with imaginary wavenumbers written as negative", "moving_atoms": "C4H10S", "zero_point_energy_less_the_reactants_eV": 0.02, "wavenumbers_per_cm": [3097, 3093, 3066, 3033, 3029, 3012, 2993, 2987, 2898, 2531, 1495, 1484, 1479, 1459, 1444, 1395, 1370, 1322, 1317, 1289, 1249, 1218, 1126, 1088, 1062, 1030, 937, 897, 857, 762, 706, 694, 490, 391, 334, 252, 224, 191, 152, 146, 110, 77, 71, 45, 22]}, "positions_Å": "N49 4.66 4.85 8.06; N50 4.63 7.55 8.09; Ta65 4.72 4.67 10.28; Ta66 4.76 7.73 10.20; N81 6.19 6.22 10.76; N82 6.25 9.31 10.56; N84 6.26 3.08 10.53; N93 3.05 6.21 10.34; N94 3.14 9.31 10.37; N96 3.11 3.08 10.38; C97 4.35 9.62 13.98; C98 5.17 8.33 14.09; C99 4.38 7.11 13.62; C100 5.19 5.83 13.75; S101 4.48 4.39 12.88; H102 3.98 9.75 12.96; H103 3.48 9.59 14.64; H104 4.95 10.49 14.25; H105 5.50 8.18 15.12; H106 6.07 8.42 13.48; H107 3.44 7.02 14.17; H108 4.08 7.25 12.57; H109 5.32 5.55 14.80; H110 6.17 5.95 13.29; H111 3.17 4.71 13.03"}, "notes_on_the_binding": ["In optB88-vdW the atoms' moments differ much from r²SCAN+rVV10's in the surface alone and the bound molecule.", "In rev-vdW-DF2 the atoms' moments differ much from r²SCAN+rVV10's in the surface alone and the bound molecule.", "In RPBE the atoms' moments differ much from r²SCAN+rVV10's in the surface alone and the bound molecule."], "reactions": [{"sort": "scission of its S–H bond on the face's metal atoms", "equation": "BuSH → SBu* + H*, by S–H scission, on the face's metal atoms", "reacting_bonds": {"where_the_path's_search_began": "with the molecule's H brought to a Ta atom bonded to five N, and its S to a Ta atom bonded to five N", "bonds_to_break": ["S101–H111"], "pairs_that_the_search_drew_together": ["H111–Ta73", "S101–Ta69"]}, "outcome": "One saddle was found on the path. The product has a lower form, which a learned potential found and DFT relaxed, and the way to it wasn't calculated. The reaction energy is that form's.", "doubts": ["Some of these results are doubtful; see the notes after them."], "values": [{"quantity": "barrier, from the bound molecule to the highest saddle", "eV": {"r²SCAN+rVV10": 0.18, "optB88-vdW": 0.16, "rev-vdW-DF2": 0.13, "RPBE": 0.11}, "agreement": "The slab's 3 methods with dispersion span 0.05 eV, or 28% of r²SCAN+rVV10's value."}, {"quantity": "energy of the highest saddle, from the reactants apart", "eV": {"r²SCAN+rVV10": -1.2, "optB88-vdW": -1.16, "rev-vdW-DF2": -1.08, "RPBE": 0.11}, "agreement": "The slab's 3 methods with dispersion agree on the sign, and span 0.12 eV, or 10% of r²SCAN+rVV10's value. RPBE, without dispersion, has the opposite sign to r²SCAN+rVV10."}, {"quantity": "reaction energy with all the products on the surface, from the reactants apart", "eV": {"r²SCAN+rVV10": -2.78, "optB88-vdW": -2.57, "rev-vdW-DF2": -2.44, "RPBE": -1.45}, "agreement": "The slab's 3 methods with dispersion agree on the sign, and span 0.34 eV, or 12% of r²SCAN+rVV10's value. RPBE, without dispersion, has the same sign as r²SCAN+rVV10."}], "notes": ["In optB88-vdW the atoms' moments differ much from r²SCAN+rVV10's in the surface before the step, the path's start, the saddle, the path's end and the settled product.", "In rev-vdW-DF2 the atoms' moments differ much from r²SCAN+rVV10's in the surface before the step, the path's start, the saddle, the path's end and the settled product.", "In RPBE the atoms' moments differ much from r²SCAN+rVV10's in the surface before the step, the path's start, the saddle, the path's end and the settled product."], "states": [{"state": "the path's start", "is": "a minimum", "energy_eV": -1.34, "lengths_Å": {"S101–H111": 1.36, "H111–Ta73": 3.09, "S101–Ta69": 2.62}, "bonded_neighbours_Å": {"Ta69": "N81 2.19, N53 2.21, N84 2.22, N85 2.23, N88 2.33, S101 2.62", "Ta73": "N92 2.14, N57 2.14, N89 2.19, N88 2.22, N85 2.37", "S101": "H111 1.36, C100 1.83, Ta69 2.62", "H111": "S101 1.36"}, "bader_charges_e": {"Ta69": 1.88, "Ta73": 1.77, "S101": -0.09, "H111": -0.01, "sum over the atoms from the gas": -0.05}, "moments_muB": {"cell": -0.05, "Ta69": 0.01, "Ta73": -0.05, "S101": 0.0, "H111": 0.0}, "work_function_eV": 2.89, "dipole_e_Å": 0.77}, {"state": "the saddle", "is": "a saddle", "energy_eV": -1.2, "lengths_Å": {"S101–H111": 1.59, "H111–Ta73": 2.21, "S101–Ta69": 2.55}, "imaginary_wavenumber_per_cm": 797, "bonded_neighbours_Å": {"Ta69": "N81 2.19, N84 2.22, N53 2.24, N85 2.24, N88 2.31, S101 2.55", "Ta73": "N92 2.12, N89 2.19, N57 2.21, N88 2.24, N85 2.37, H111 2.21", "S101": "H111 1.59, C100 1.82, Ta69 2.55", "H111": "S101 1.59, Ta73 2.21"}, "bader_charges_e": {"Ta69": 1.93, "Ta73": 1.8, "S101": -0.28, "H111": -0.1, "sum over the atoms from the gas": -0.37}, "moments_muB": {"cell": -0.53, "Ta69": 0.0, "Ta73": -0.08, "S101": -0.07, "H111": -0.04}, "work_function_eV": 3.22, "dipole_e_Å": 0.47}, {"state": "the path's end", "is": "a minimum", "energy_eV": -2.59, "lengths_Å": {"S101–H111": 3.54, "H111–Ta73": 1.78, "S101–Ta69": 2.43}, "bonded_neighbours_Å": {"Ta69": "N81 2.19, N84 2.22, N85 2.25, N88 2.32, N53 2.36, S101 2.43", "Ta73": "H111 1.78, N92 2.19, N89 2.21, N88 2.24, N85 2.28, N57 2.35", "S101": "C100 1.83, Ta69 2.43", "H111": "Ta73 1.78"}, "bader_charges_e": {"Ta69": 1.98, "Ta73": 1.98, "S101": -0.54, "H111": -0.47, "sum over the atoms from the gas": -1.03}, "moments_muB": {"cell": 0.84, "Ta69": 0.01, "Ta73": 0.0, "S101": 0.0, "H111": 0.0}, "work_function_eV": 3.49, "dipole_e_Å": 0.24}, {"state": "the settled product", "bonded_neighbours_Å": {"Ta69": "N81 2.20, N85 2.21, N84 2.25, N53 2.32, N88 2.39, S101 2.61", "Ta73": "H111 1.78, N92 2.18, N88 2.21, N89 2.23, N85 2.25, N57 2.34", "S101": "C100 1.82, Ta70 2.57, Ta69 2.61", "H111": "Ta73 1.78"}, "bader_charges_e": {"Ta69": 1.83, "Ta73": 2.0, "S101": -0.56, "H111": -0.47}, "moments_muB": {"cell": 0.45, "Ta69": 0.0, "Ta73": 0.0, "S101": 0.0, "H111": 0.0}, "work_function_eV": 3.51, "dipole_e_Å": 0.19}], "vibrations_at_its_top": {"method": "r²SCAN+rVV10, harmonic, with imaginary wavenumbers written as negative", "moving_atoms": "C4H10STa", "zero_point_energy_less_the_reactants_eV": -0.1, "wavenumbers_per_cm": [3094, 3070, 3064, 3045, 3022, 3008, 2995, 2978, 2954, 1493, 1487, 1478, 1468, 1450, 1395, 1372, 1329, 1315, 1295, 1229, 1215, 1116, 1071, 1063, 1028, 922, 914, 896, 791, 771, 739, 718, 400, 347, 266, 246, 206, 182, 166, 151, 141, 134, 112, 101, 69, 43, 7, -783]}, "positions_Å": {"the saddle": "N53 7.73 4.48 8.10; N57 10.86 4.82 8.14; Ta69 7.69 4.73 10.32; Ta73 10.99 4.54 10.34; N81 6.11 6.21 10.68; N84 6.24 3.07 10.54; N85 9.34 6.25 10.30; N88 9.30 3.07 10.29; N89 12.39 6.21 10.54; N92 12.47 3.10 10.82; C97 5.41 0.90 14.58; C98 6.84 1.34 14.32; C99 6.92 2.80 13.90; C100 8.33 3.20 13.49; S101 8.40 4.87 12.77; H102 4.94 1.50 15.37; H103 4.80 1.02 13.68; H104 5.35 -0.15 14.88; H105 7.26 0.71 13.52; H106 7.46 1.17 15.21; H107 6.25 2.97 13.05; H108 6.58 3.45 14.71; H109 8.73 2.50 12.73; H110 9.02 3.19 14.34; H111 9.89 4.70 12.25", "the settled product": "N53 7.74 4.47 8.10; N57 10.87 4.81 8.05; Ta69 7.67 4.84 10.39; Ta70 7.65 7.58 10.38; Ta73 10.91 4.56 10.38; N81 5.94 6.20 10.50; N84 6.23 3.12 10.57; N85 9.39 6.22 10.26; N88 9.27 3.08 10.35; N89 12.38 6.23 10.52; N92 12.48 3.07 10.66; C97 10.83 3.85 15.97; C98 10.60 5.12 15.17; C99 9.28 5.10 14.41; C100 9.11 6.33 13.54; S101 7.56 6.26 12.58; H102 10.03 3.69 16.70; H103 10.85 2.98 15.31; H104 11.77 3.88 16.52; H105 11.41 5.25 14.45; H106 10.63 5.99 15.83; H107 9.25 4.21 13.77; H108 8.44 5.02 15.11; H109 9.95 6.40 12.84; H110 9.07 7.24 14.14; H111 10.86 4.46 12.16"}, "notes_on_the_results": {"doubts": ["The single point of the surface before the step has a force of 0.10 eV/Å, where the run that made its structure had 0.03. That run had no spin, and the single point has moments.", "The single point of the path's start has a force of 0.20 eV/Å, where the run that made its structure had 0.03. That run had no spin, and the single point has moments.", "The single point of the saddle has a force of 0.18 eV/Å, where the run that made its structure had 0.02. That run had no spin, and the single point has moments.", "The single point of the path's end has a force of 0.22 eV/Å, where the run that made its structure had 0.02. That run had no spin, and the single point has moments.", "The program warned of the electronic state or energy of the path's end (changed order).", "The single point of the settled product has a force of 0.20 eV/Å, where the run that made its structure had 0.02. That run had no spin, and the single point has moments."]}}, {"sort": "scission of its S–H bond at the face's N", "equation": "BuSH → SBu* + H*, by S–H scission, with the H going to the face's N", "reacting_bonds": {"where_the_path's_search_began": "with the molecule's H brought to an N atom bonded to five Ta, and its S to a Ta atom bonded to five N", "bonds_to_form": ["H111–N95"], "bonds_to_break": ["S101–H111"], "pairs_that_the_search_drew_together": ["S101–Ta68"]}, "outcome": "One saddle was found on the path.", "doubts": ["Some of these results are doubtful; see the notes after them."], "values": [{"quantity": "barrier, from the bound molecule to the highest saddle", "eV": {"r²SCAN+rVV10": 0.33, "optB88-vdW": 0.43, "rev-vdW-DF2": 0.38, "RPBE": 0.47}, "agreement": "The slab's 3 methods with dispersion span 0.10 eV, or 30% of r²SCAN+rVV10's value."}, {"quantity": "energy of the highest saddle, from the reactants apart", "eV": {"r²SCAN+rVV10": -1.04, "optB88-vdW": -0.89, "rev-vdW-DF2": -0.84, "RPBE": 0.48}, "agreement": "The slab's 3 methods with dispersion agree on the sign, and span 0.20 eV, or 19% of r²SCAN+rVV10's value. RPBE, without dispersion, has the opposite sign to r²SCAN+rVV10."}, {"quantity": "reaction energy with all the products on the surface, from the reactants apart", "eV": {"r²SCAN+rVV10": -1.56, "optB88-vdW": -1.34, "rev-vdW-DF2": -1.25, "RPBE": 0.02}, "agreement": "The slab's 3 methods with dispersion agree on the sign, and span 0.31 eV, or 20% of r²SCAN+rVV10's value."}], "notes": ["In optB88-vdW the atoms' moments differ much from r²SCAN+rVV10's in the surface before the step, the path's start, the saddle and the path's end.", "In rev-vdW-DF2 the atoms' moments differ much from r²SCAN+rVV10's in the surface before the step, the path's start, the saddle and the path's end.", "In RPBE the atoms' moments differ much from r²SCAN+rVV10's in the surface before the step, the path's start, the saddle and the path's end."], "states": [{"state": "the saddle", "is": "a saddle", "energy_eV": -1.04, "lengths_Å": {"H111–N95": 1.49, "S101–H111": 1.54, "S101–Ta68": 2.63}, "angles_deg": {"S101–H111–N95": 156}, "imaginary_wavenumber_per_cm": 872, "bonded_neighbours_Å": {"Ta68": "N84 2.17, N83 2.17, N52 2.20, N96 2.26, N95 2.38, S101 2.63", "N95": "Ta36 2.23, Ta79 2.31, Ta67 2.33, Ta80 2.37, Ta68 2.38", "S101": "H111 1.54, C100 1.84, Ta68 2.63", "H111": "S101 1.54"}, "bader_charges_e": {"Ta68": 1.91, "N95": -1.74, "S101": -0.4, "H111": 0.27, "sum over the atoms from the gas": -0.12}, "moments_muB": {"cell": 0.8, "Ta68": 0.01, "N95": 0.0, "S101": 0.0, "H111": 0.0}, "work_function_eV": 3.03, "dipole_e_Å": 0.61}, {"state": "the path's end", "is": "a minimum", "energy_eV": -1.56, "lengths_Å": {"H111–N95": 1.04, "S101–H111": 2.33, "S101–Ta68": 2.5}, "bonded_neighbours_Å": {"Ta68": "N84 2.13, N83 2.16, N52 2.24, N96 2.27, N95 2.47, S101 2.50", "N95": "H111 1.04, Ta36 2.29, Ta79 2.33, Ta67 2.37, Ta80 2.45, Ta68 2.47", "S101": "C100 1.83, Ta68 2.50", "H111": "N95 1.04"}, "bader_charges_e": {"Ta68": 1.97, "N95": -1.71, "S101": -0.57, "H111": 0.4, "sum over the atoms from the gas": -0.21}, "moments_muB": {"cell": 0.35, "Ta68": 0.0, "N95": 0.0, "S101": 0.0, "H111": 0.0}, "work_function_eV": 3.29, "dipole_e_Å": 0.39}], "notes_on_the_results": {"doubts": ["The single point of the surface before the step has a force of 0.10 eV/Å, where the run that made its structure had 0.03. That run had no spin, and the single point has moments.", "The single point of the path's start has a force of 0.16 eV/Å, where the run that made its structure had 0.03. That run had no spin, and the single point has moments.", "The single point of the saddle has a force of 0.11 eV/Å, where the run that made its structure had 0.02. That run had no spin, and the single point has moments.", "The single point of the path's end has a force of 0.12 eV/Å, where the run that made its structure had 0.02. That run had no spin, and the single point has moments.", "The program warned of the electronic state or energy of the path's end (changed order)."]}}, {"sort": "scission of its C–S bond", "equation": "BuSH → SH* + C₄H₉*", "reacting_bonds": {"where_the_path's_search_began": "with the molecule's C brought to a Ta atom bonded to five N, and its S to a Ta atom bonded to five N", "bonds_to_break": ["C100–S101"], "pairs_that_the_search_drew_together": ["C100–Ta76", "S101–Ta72"]}, "outcome": "One saddle was found on the path. The product has a lower form, which a learned potential found and DFT relaxed, and the way to it wasn't calculated. The reaction energy is that form's.", "doubts": ["Some of these results are doubtful; see the notes after them."], "values": [{"quantity": "barrier, from the bound molecule to the highest saddle", "eV": {"r²SCAN+rVV10": 0.79, "optB88-vdW": 0.83, "rev-vdW-DF2": 0.83, "RPBE": 0.99}, "agreement": "The slab's 3 methods with dispersion span 0.04 eV, or 5% of r²SCAN+rVV10's value."}, {"quantity": "energy of the highest saddle, from the reactants apart", "eV": {"r²SCAN+rVV10": -0.58, "optB88-vdW": -0.49, "rev-vdW-DF2": -0.39, "RPBE": 0.99}, "agreement": "The slab's 3 methods with dispersion agree on the sign, and span 0.19 eV, or 33% of r²SCAN+rVV10's value. RPBE, without dispersion, has the opposite sign to r²SCAN+rVV10."}, {"quantity": "reaction energy with all the products on the surface, from the reactants apart", "eV": {"r²SCAN+rVV10": -3.07, "optB88-vdW": -2.75, "rev-vdW-DF2": -2.6, "RPBE": -1.14}, "agreement": "The slab's 3 methods with dispersion agree on the sign, and span 0.47 eV, or 15% of r²SCAN+rVV10's value. RPBE, without dispersion, has the same sign as r²SCAN+rVV10."}], "notes": ["In optB88-vdW the atoms' moments differ much from r²SCAN+rVV10's in the surface before the step, the path's start, the saddle, the path's end and the settled product.", "In rev-vdW-DF2 the atoms' moments differ much from r²SCAN+rVV10's in the surface before the step, the path's start, the saddle, the path's end and the settled product.", "In RPBE the atoms' moments differ much from r²SCAN+rVV10's in the surface before the step, the path's start, the saddle, the path's end and the settled product."], "states": [{"state": "the saddle", "is": "a saddle", "energy_eV": -0.58, "lengths_Å": {"C100–S101": 2.39, "C100–Ta76": 2.71, "S101–Ta72": 2.53}, "imaginary_wavenumber_per_cm": 370, "bonded_neighbours_Å": {"Ta72": "N83 2.19, N84 2.22, N87 2.25, N56 2.26, N88 2.35, S101 2.53", "Ta76": "N92 2.17, N60 2.18, N91 2.20, N88 2.25, N87 2.33, H110 2.20, C100 2.71", "C100": "H109 1.08, H110 1.09, C99 1.49, Ta76 2.71", "S101": "H111 1.35, Ta72 2.53"}, "bader_charges_e": {"Ta72": 1.92, "Ta76": 1.87, "C100": -0.17, "S101": -0.34, "sum over the atoms from the gas": -0.47}, "moments_muB": {"cell": 0.99, "Ta72": 0.02, "Ta76": 0.06, "C100": 0.31, "S101": 0.16}, "work_function_eV": 3.18, "dipole_e_Å": 0.51, "other_bonds_since_the_reactants": "Ta76–H110 formed"}, {"state": "the settled product", "bonded_neighbours_Å": {"Ta72": "N83 2.19, N87 2.20, N84 2.26, N56 2.31, N88 2.37, S101 2.64", "Ta76": "N92 2.18, N88 2.21, N91 2.23, N87 2.27, N60 2.37, C100 2.22", "C100": "H110 1.10, H109 1.10, C99 1.54, Ta76 2.22", "S101": "H111 1.35, Ta71 2.60, Ta72 2.64"}, "bader_charges_e": {"Ta72": 1.83, "Ta76": 2.06, "C100": -0.39, "S101": -0.53}, "moments_muB": {"cell": 0.07, "Ta72": -0.01, "Ta76": 0.0, "C100": 0.0, "S101": 0.0}, "work_function_eV": 3.44, "dipole_e_Å": 0.25}], "notes_on_the_results": {"doubts": ["The single point of the surface before the step has a force of 0.10 eV/Å, where the run that made its structure had 0.03. That run had no spin, and the single point has moments.", "The single point of the path's start has a force of 0.19 eV/Å, where the run that made its structure had 0.02. That run had no spin, and the single point has moments.", "The single point of the saddle, whose energy is the one used, lies 0.10 eV below the run that made its structure, so the two are probably in different electronic states.", "The single point of the path's end has a force of 0.21 eV/Å, where the run that made its structure had 0.02. That run had no spin, and the single point has moments.", "The single point of the settled product has a force of 0.16 eV/Å, where the run that made its structure had 0.01. That run had no spin, and the single point has moments."]}}], "other_sorts_that_were_searched": [{"sort": "scission of one of its C–H bonds on the face's metal atoms", "equation": "BuSH → C₄H₉S* + H*, by C–H scission, on the face's metal atoms", "outcome": "The potential ranked it behind those above, so DFT didn't follow it."}, {"sort": "scission of one of its C–H bonds at the face's N", "equation": "BuSH → C₄H₉S* + H*, by C–H scission, with the H going to the face's N", "outcome": "The potential ranked it behind those above, so DFT didn't follow it."}], "rates": {"about": "Rates are by transition-state theory, from each named method's energies on r²SCAN+rVV10's structures, with a value for each temperature. The spread is the range of the methods' logarithms. rev-vdW-DF2 and optB88-vdW are close kin, so their agreement shows little. Gases are ideal, with their translation, rigid rotation, symmetry number and spin. Calculated vibrations are r²SCAN+rVV10's harmonic ones, of the whole molecule and of the surface's light atoms that it engages. A small imaginary one counts as real, and any under 50 cm⁻¹ is raised to that. Estimated vibrations come from a rule of ours, which turns a gas's rigid motions into soft vibrations and is fitted to calculated ones, so their prefactors are only typical ones. On 919 calculated states, most of them outside that fit, it misses the free energy's thermal part by 12% on average (about 13-fold in a rate at 280 °C), and by far more with bulky ligands, so it's shifted to match a like calculated state where there is one. Every site is taken to cover 0.2 nm², to match the calculated one, to ignore its neighbours and to trap each molecule that strikes it while it's empty. Desorption follows from that by detailed balance. “At once” marks a constant over kT/h, about 10¹³ s⁻¹, where this theory fails and no spread is given. A reaction's rate is how fast an unreacted site is converted for good, if that were its only reaction. A product can fall back until its by-product leaves, or until a further step uses it up, which is assumed to take a second. Only the time that a site spends unreacted is counted, so a rate can exceed that step's. An H atom that splits off an arriving molecule on a metal is assumed not to return. The rate includes the wait for a molecule, so it can't exceed the collisions, and methods that all reach that limit may still differ on the barrier. Tunnelling, other conformers and a weakly bound molecule's free gliding are left out, so the spread isn't the whole error. These are single steps on an ideal face, and not rates of growth.", "celsius": [150, 250, 350, 450], "gas_pressure_Pa": 10, "log10_collisions_with_a_site_per_second": [4.4, 4.4, 4.3, 4.3], "the_whole_molecule": {"vibrations": "calculated", "entropy_of_adsorption_J_per_mol_K_at_250_C_and_1_bar": -185, "desorption": {"log10_prefactor_per_second_at_250_C": 17.8, "arrhenius_activation_energy_eV_at_250_C": {"r²SCAN+rVV10": 1.29, "rev-vdW-DF2": 1.13, "optB88-vdW": 1.24}, "log10_rate_constant_per_second": {"r²SCAN+rVV10": [2.5, 5.4, 7.4, 8.8], "rev-vdW-DF2": [4.4, 7.0, 8.7, 9.9], "optB88-vdW": [3.1, 5.9, 7.8, 9.2], "spread": [1.9, 1.6, 1.3, 1.1]}}, "log10_share_of_sites_taken_if_it_did_not_react": {"r²SCAN+rVV10": [0.0, -1.1, -3.1, -4.5], "rev-vdW-DF2": [-0.3, -2.6, -4.3, -5.6], "optB88-vdW": [0.0, -1.6, -3.5, -4.9], "spread": [0.3, 1.5, 1.2, 1.1]}}, "reactions": [{"equation": "BuSH → SBu* + H*, by S–H scission, on the face's metal atoms", "vibrations": "calculated", "over_its_transition_state_from_the_bound_molecule": {"log10_prefactor_per_second_at_250_C": 13.0, "arrhenius_activation_energy_eV_at_250_C": {"r²SCAN+rVV10": 0.08, "rev-vdW-DF2": 0.04, "optB88-vdW": 0.07}, "log10_rate_constant_per_second": {"r²SCAN+rVV10": [12.0, 12.2, 12.3, 12.4], "rev-vdW-DF2": [12.5, 12.6, 12.7, 12.7], "optB88-vdW": [12.2, 12.4, 12.5, 12.6], "spread": [0.5, 0.4, 0.4, 0.3]}}, "log10_reverse_rate_constant_per_second": {"r²SCAN+rVV10": [-4.5, -1.0, 1.3, 3.0], "rev-vdW-DF2": [-1.8, 1.1, 3.1, 4.6], "optB88-vdW": [-2.4, 0.6, 2.7, 4.2], "spread": [2.7, 2.1, 1.8, 1.6]}, "log10_chance_that_a_colliding_molecule_reacts_before_it_leaves": {"r²SCAN+rVV10": [0.0, 0.0, 0.0, 0.0], "rev-vdW-DF2": [0.0, 0.0, 0.0, 0.0], "optB88-vdW": [0.0, 0.0, 0.0, 0.0], "spread": [0.0, 0.0, 0.0, 0.0]}, "log10_rate_per_site_per_second_if_it_were_the_only_reaction": {"r²SCAN+rVV10": [4.4, 4.4, 4.3, 4.3], "rev-vdW-DF2": [4.4, 4.4, 4.3, 4.3], "optB88-vdW": [4.4, 4.4, 4.3, 4.3], "spread": [0.0, 0.0, 0.0, 0.0]}}, {"equation": "BuSH → SBu* + H*, by S–H scission, with the H going to the face's N", "note": "By r²SCAN+rVV10 at 150 °C its product mostly falls back, so its rate rests on the assumed further step, and would be higher if that is quicker.", "vibrations": "calculated and estimated", "over_its_transition_state_from_the_bound_molecule": {"log10_prefactor_per_second_at_250_C": 12.6, "log10_rate_constant_per_second": {"r²SCAN+rVV10": [9.8, 10.3, 10.7, 11.0], "rev-vdW-DF2": [9.2, 9.9, 10.3, 10.6], "optB88-vdW": [8.6, 9.3, 9.9, 10.3], "spread": [1.2, 1.0, 0.8, 0.7]}}, "log10_rate_per_site_per_second_if_it_were_the_only_reaction": {"r²SCAN+rVV10": [1.4, -0.1, -2.3, -3.9], "rev-vdW-DF2": [-0.6, -3.0, -4.8, -6.1], "optB88-vdW": [-0.5, -2.1, -4.0, -5.4], "spread": [2.0, 2.9, 2.5, 2.2]}}, {"equation": "BuSH → SH* + C₄H₉*", "vibrations": "calculated and estimated", "over_its_transition_state_from_the_bound_molecule": {"log10_prefactor_per_second_at_250_C": 13.0, "log10_rate_constant_per_second": {"r²SCAN+rVV10": [4.1, 5.8, 6.9, 7.8], "rev-vdW-DF2": [3.7, 5.4, 6.6, 7.5], "optB88-vdW": [3.6, 5.4, 6.6, 7.5], "spread": [0.5, 0.4, 0.3, 0.3]}}, "log10_rate_per_site_per_second_if_it_were_the_only_reaction": {"r²SCAN+rVV10": [3.9, 4.2, 3.7, 3.2], "rev-vdW-DF2": [3.3, 2.8, 2.3, 1.9], "optB88-vdW": [3.5, 3.7, 3.1, 2.6], "spread": [0.6, 1.4, 1.4, 1.3]}}]}, "notes_on_the_results": {"doubts": ["The single point of the surface alone has a force of 0.10 eV/Å, where the run that made its structure had 0.03. That run had no spin, and the single point has moments.", "The single point of the bound molecule has a force of 0.15 eV/Å, where the run that made its structure had 0.03. That run had no spin, and the single point has moments."]}, "run_times": ["placing of the adsorbate's starts, by geometry alone: 5 s on 4 vCPUs (AMD EPYC).", "relaxations with a learned potential, and not DFT, 2 runs (111 atoms): 2 to 32 s each on one shared H100.", "anneals by molecular dynamics, and relaxations with a learned potential, and not DFT, 5 runs (111 atoms): 16 to 76 s each on one shared H100.", "search for poses with the learned potential PET-MAD-S 1.6.0 and D3 (111 atoms): 1,730 s on 16 vCPUs (AMD EPYC).", "r²SCAN+rVV10 relaxation, with the learned potential PET-MAD choosing the steps, 11 runs (96 to 111 atoms): 373 to 2,345 s each on 16 vCPUs (AMD EPYC, Intel Xeon).", "r²SCAN+rVV10 single point, with a search for lower electronic states, 16 runs (96 to 111 atoms): 3,319 to 17,176 s each on 32 vCPUs (AMD EPYC, Intel Xeon).", "r²SCAN+rVV10 relaxation of a molecule in the DFT code, with the learned potential PET-MAD choosing the steps (15 atoms): 24 s on 8 vCPUs (AMD EPYC).", "r²SCAN+rVV10 single point of a molecule in the DFT code, with a search for lower electronic states (15 atoms): 36 s on 8 vCPUs (AMD EPYC).", "search for the step's paths with the learned potential PET-MAD and D3(BJ), 5 runs (111 atoms): 1,300 to 5,784 s each on 16 vCPUs (AMD EPYC, Intel Xeon).", "r²SCAN+rVV10 search for saddles and their ends in the DFT code, with the learned potential PET-MAD choosing the steps, 3 runs (111 atoms): 8,978 to 17,328 s each on 32 vCPUs (AMD EPYC, Intel Xeon).", "rev-vdW-DF2 single point of a molecule in the DFT code, with a search for lower electronic states (15 atoms): 18 s on 8 vCPUs (AMD EPYC).", "optB88-vdW single point of a molecule in the DFT code, with a search for lower electronic states (15 atoms): 19 s on 8 vCPUs (AMD EPYC).", "RPBE single point of a molecule in the DFT code, with a search for lower electronic states (15 atoms): 11 s on 8 vCPUs (AMD EPYC).", "rev-vdW-DF2 single point, with a search for lower electronic states, 14 runs (96 to 111 atoms): 334 to 991 s each on 32 vCPUs (AMD EPYC, Intel Xeon).", "optB88-vdW single point, with a search for lower electronic states, 14 runs (96 to 111 atoms): 393 to 1,688 s each on 32 vCPUs (AMD EPYC, Intel Xeon).", "RPBE single point, with a search for lower electronic states, 14 runs (96 to 111 atoms): 364 to 2,406 s each on 32 vCPUs (AMD EPYC, Intel Xeon).", "r²SCAN+rVV10 single point, with a search for lower electronic states (111 atoms): 6,689 s on 60 vCPUs (AMD EPYC).", "rev-vdW-DF2 single points on 3 structures in the DFT code, with a search for lower electronic states (111 atoms): 1,398 s on 32 vCPUs (AMD EPYC).", "optB88-vdW single points on 3 structures in the DFT code, with a search for lower electronic states (111 atoms): 1,333 s on 32 vCPUs (AMD EPYC).", "RPBE single points on 3 structures in the DFT code, with a search for lower electronic states (111 atoms): 3,495 s on 32 vCPUs (AMD EPYC).", "r²SCAN+rVV10 search for saddles and their ends in the DFT code, with the learned potential PET-MAD choosing the steps, 4 runs (111 atoms): 6,069 to 24,059 s each on 16 vCPUs (AMD EPYC, Intel Xeon).", "r²SCAN+rVV10 force constants by finite differences in the DFT code, 24 runs (96 to 111 atoms): 658 to 5,425 s each on 16 vCPUs (AMD EPYC, Intel Xeon).", "r²SCAN+rVV10 force constants by finite differences in the DFT code (15 atoms): 335 s on 8 vCPUs (AMD EPYC)."]}